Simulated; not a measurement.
{"formula": "Rh6Zn5Sn", "space_group": "Cmmm", "property": "orbital make-up of the electronic states", "method": {"name": "r²SCAN, with Löwdin's projections of the states", "program": "our DFT code", "known_error": "In our tests on 61 crystals, our DFT code and VASP agreed within 0.05 eV on a centre and 1 point on a share nine times in ten, but another choice of orbitals often changes a share by 10 to 60% of itself, and typically moves a centre by 0.1 eV, or by 0.3 for an early metal's d and 0.7 for a metal's p."}, "notes": ["Our DFT code projects the states on free atoms' orbitals, made orthogonal by Löwdin's method, and our own script averages over energy, so counts and shares are approximate.", "A shell's centre is the mean energy of the middle 80% of its filled states, over all its element's atoms, and its marks are the means around their 10% and 90% points. Its count includes its share of the bonds, so a formally empty shell has one too.", "In our tests against measurement (in arXiv:1505.05245 and arXiv:2007.11150), r²SCAN put the d states of Zn and Cd 1.6 to 3.2 eV too high.", "Energies are from the Fermi level, and states are counted down to −12 eV, or −17 for Zn 3d, Sn 5s and Sn 5p. A shell may have gaps between its marks, so its centre is a mean and needn't be a level. Weight in a distant band can pull a mark far out, and the centre too.", "Densities of states are of both spins, and are converged to about 5%, except beside narrow peaks and in dips. Those at the Fermi level are averaged over about 0.1 eV, so beside a steep edge they take in its tail.", "The rest of the states lies in shells that aren't named, such as most elements' outer s, or in no orbital, as between the atoms. Most metals' empty p shells aren't projected on, so their neighbours' counts and shares take in part of that weight.", "These states are calculated without spin–orbit coupling, which would split Sn 5p."], "values": {"filled_shells": {"Rh 4d": {"electrons_per_atom": 8.7, "centre_eV": -2.12, "lower_mark_eV": -4.8, "upper_mark_eV": -0.7}, "Zn 3d": {"electrons_per_atom": 10.0, "centre_eV": -6.84, "lower_mark_eV": -7.2, "upper_mark_eV": -6.0}, "Sn 5s": {"electrons_per_atom": 1.3, "centre_eV": -8.54, "lower_mark_eV": -9.9, "upper_mark_eV": -3.8}, "Sn 5p": {"electrons_per_atom": 2.8, "centre_eV": -4.28, "lower_mark_eV": -7.1, "upper_mark_eV": -1.4}}, "states_at_the_fermi_level_per_eV_per_atom": 0.34, "mean_states_per_eV_per_atom_in_ranges_from_the_fermi_level": {"−1.5 to 0 eV": 1.18, "−0.3 to 0 eV": 0.4, "0 to 0.3 eV": 0.32, "0 to 1.5 eV": 0.26}, "shares_at_the_fermi_level_percent": {"Rh 4d": 76, "Sn 5p": 4, "Zn 3d": 2, "Sn 5s": 1, "the rest": 18}, "states_at_the_fermi_level_per_eV_per_atom_of_its_element": {"Rh 4d": 0.51, "Zn 3d": 0.015, "Sn 5s": 0.036, "Sn 5p": 0.16}}, "structure": {"cell": {"a": 4.28, "b": 12.827, "c": 6.044}, "sites": [["Rh", "4k", 0, 0, 0.245], ["Rh", "8n", 0, 0.3318, 0.2456], ["Zn", "2b", 0.5, 0, 0], ["Zn", "4i", 0, 0.1659, 0], ["Zn", "4j", 0, 0.1708, 0.5], ["Sn", "2c", 0.5, 0, 0.5]], "relaxed_in": "r²SCAN", "starting_structure": "a calculated one from the Alexandria database"}, "ground_state": {"method": "r²SCAN", "program": "our DFT code", "energy_above_hull_meV_per_atom": 0, "magnetic_order": "none"}, "notes_on_the_results": {"notes": ["Within 1.5 eV of the Fermi level the density of states, per eV and atom and averaged over about 0.1 eV, is highest (1.80) at −0.80 eV. It stays above half of that from −2.23 to −0.48 eV, which reaches beyond those 1.5 eV. Within 1.5 eV of the Fermi level it is lowest (0.15) at +0.70 eV."]}, "run_times": {"this_property": ["Our DFT code, r²SCAN single point with density of states (12 atoms, 486 k-points, 2,816-point k-mesh for the density of states): 50 s on 16 vCPUs (AMD EPYC)."]}}